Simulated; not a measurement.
{"formula": "K2NaNpO4", "space_group": "P2/m", "property": "magnetic ground state among collinear orders", "method": {"name": "r²SCAN+U (U = 1 eV on Np)", "program": "dft", "known_error": "Our tests don't give its error for the magnetic order of a compound of Np or Pu, and it can choose the wrong order, or give one to a crystal that really has none."}, "notes": ["The moments are spins alone, and a site's is that within a sphere whose radius is about 0.4 of its atom's shortest bond.", "A label such as O1 counts that element's sites, in the structure's order.", "The values with spin–orbit coupling rest on a further run, with no atom moved and the spins started along c. All the others leave it out. A small change in an actinide's spin doesn't show that the coupling matters little.", "The moments on neptunium are the spins alone, without the orbital moment, which opposes the spin and is usually as large or larger. The real moments on neptunium, and their order, may be quite different, or they may vanish.", "With spin–orbit coupling a gap in r²SCAN+U is usually too narrow, so it needn't be nearer the real one than the gap without."], "caution": "Some of these results are doubtful; see the notes after them.", "structure": {"cell": {"a": 5.909, "b": 3.538, "c": 6.419, "beta": 107.78}, "sites": [["K", "1a", 0, 0, 0], ["K", "1e", 0.5, 0.5, 0], ["Na", "1f", 0, 0.5, 0.5], ["Np", "1g", 0.5, 0, 0.5], ["O", "2m", 0.2866, 0, 0.6859], ["O", "2n", 0.2879, 0.5, 0.3066]], "relaxed_in": "r²SCAN+U (U = 1 eV on Np)", "starting_structure": "a calculated one from the Alexandria database"}, "values": {"magnetic_order": "ferromagnetic", "kind_of_order_is_decided_in_this_method": false, "net_moment_μB_per_formula_unit": 2.0, "magnetisation_T": 0.18, "site_moments_μB": {"Np": 1.74, "O1": -0.1}, "with_spin_orbit": {"sizes_of_spin_moments_μB": {"Np": 1.63}, "net_spin_moment_μB_per_formula_unit": 1.9}, "without_it_on_the_same_k_points": {"sizes_of_spin_moments_μB": {"Np": 1.74}, "net_spin_moment_μB_per_formula_unit": 2.0}, "list_of_orders": [{"order": "spins opposed in none of the Np–Np pairs at 3.54 Å, none at 5.91 Å and all at 6.42 Å", "energy_meV_per_magnetic_atom": 0.0}, {"order": "parallel spins", "energy_meV_per_magnetic_atom": 0}, {"order": "spins opposed in none of the Np–Np pairs at 3.54 Å, none at 5.91 Å and half at 6.42 Å", "energy_meV_per_magnetic_atom": 0.0}, {"order": "spins opposed in none of the Np–Np pairs at 3.54 Å, half at 5.91 Å and all at 6.42 Å", "energy_meV_per_magnetic_atom": 0.1}, {"order": "spins opposed in all of the Np–Np pairs at 3.54 Å, none at 5.91 Å and all at 6.42 Å", "energy_meV_per_magnetic_atom": 10.2}]}, "ground_state": {"method": "r²SCAN+U", "program": "dft", "energy_above_hull_meV_per_atom": 0}, "notes_on_the_results": {"notes": ["By their coarse meshes of k-points, the list's energies can be several meV off.", "The magnetic order is undecided, since the lowest states are too close to rank with confidence. One of them has opposed spins and no net moment, and the values are for another.", "This is the lowest state found from 14 collinear starts. The list's distances and energies, per Np, are from rougher runs with fewer k-points, on the structure relaxed from parallel spins. With the full k-points, and relaxed only where that promised a gain, the best other state lies within 0.1 meV per Np of it. The list leaves out further states, from +0.1 up.", "The electrons with a U may settle in several states, and this is the lowest that a search found in this cell."]}}